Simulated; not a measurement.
{"formula": "SrYCuTe3", "space_group": "Pnma", "property": "electric field gradients and quadrupole couplings", "method": {"name": "r²SCAN+rVV10", "program": "dft", "known_error": "In our tests on 74 crystals, 83 quadrupole couplings of various elements lay typically 10% from the measured ones, and within 25% four times in five, though small ones can be far off."}, "notes": ["The gradients are for atoms at rest. Vzz is the tensor's principal value of largest size. A coupling is the size of eQVzz/h, for the isotope's tabulated quadrupole moment Q (Stone, IAEA, INDC(NDS)-0833, 2021). A site's number counts its element's sites in the structure's order.", "Spin–orbit coupling is left out, which can move the gradients at and beside Te. In our tests it moved some heavy elements' by next to nothing, and Bi's in Bi₂Se₃ by over half.", "The remaining notes are on the crystal's structure and ground state.", "r²SCAN+rVV10 puts Cu's and Ag's filled d levels too high, so such a compound's gap is typically 0.6 to 1.1 eV too narrow, and can close.", "With spin–orbit coupling a gap in r²SCAN+rVV10 is usually too narrow, so it needn't be nearer the real one than the gap without."], "caution": "Some of these results are doubtful; see the notes after them.", "structure": {"cell": {"a": 11.339, "b": 4.322, "c": 14.416}, "sites": [["Sr", "4c", 0.229, 0.25, 0.0036], ["Y", "4c", 0.4812, 0.25, 0.2454], ["Cu", "4c", 0.2596, 0.25, 0.721], ["Te", "4c", 0.0825, 0.25, 0.6049], ["Te", "4c", 0.2344, 0.25, 0.3288], ["Te", "4c", 0.4491, 0.25, 0.6132]], "relaxed_in": "r²SCAN+rVV10", "starting_structure": "a calculated one from the Open Quantum Materials Database"}, "values": {"sites": {"Sr": {"Vzz_1e21_V_per_m2": -1.91, "asymmetry": 0.23, "isotope": "87Sr", "quadrupole_coupling_size_MHz": 14.1, "highest_NQR_line_MHz": 2.34}, "Y": {"Vzz_1e21_V_per_m2": 0.65, "asymmetry": 0.89}, "Cu": {"Vzz_1e21_V_per_m2": -0.78, "asymmetry": 0.32, "Vzz_axis": "towards a neighbouring Te", "isotope": "63Cu", "quadrupole_coupling_size_MHz": 4.15, "highest_NQR_line_MHz": 2.11}, "Te1": {"Vzz_1e21_V_per_m2": 12.8, "asymmetry": 0.05}, "Te2": {"Vzz_1e21_V_per_m2": -10.1, "asymmetry": 0.71}, "Te3": {"Vzz_1e21_V_per_m2": 10.3, "asymmetry": 0.02}}}, "ground_state": {"method": "r²SCAN+rVV10", "program": "dft", "energy_above_hull_meV_per_atom": 0, "magnetic_order": "none"}, "notes_on_the_results": {"notes": ["By Löwdin's projections, Cu's d orbitals hold 9.83 electrons, and dxy + dx²−y² − (dxz + dyz)/2 − dz² is +0.01, with z along the axis of Vzz. These counts move charge from anions to cations, so they compare only between sites with like neighbours, and to about 0.03 electron. A positive imbalance makes Vzz more positive, but uneven p orbitals, which aren't counted, often outweigh it.", "Where the asymmetry is near 1, Vzz's sign and axis say little.", "The remaining notes are on the crystal's structure and ground state.", "The ground state's band edges weren't searched for again with spin–orbit coupling, so its gap with that may be too wide."]}, "run_times": {"this_property": ["r²SCAN+rVV10 single point with electric field gradients (24 atoms, 60 k-points): 28 s on 16 vCPUs (Intel Xeon).", "r²SCAN+rVV10 single point (24 atoms, 60 k-points): 41 s on 16 vCPUs (Intel Xeon).", "Together these used 18 vCPU-minutes."]}}